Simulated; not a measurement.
{"formula": "Sc2CuGa3", "space_group": "P3m1", "property": "relaxed structure and formation energy", "method": {"name": "r²SCAN", "program": "dft", "known_error": "On alloys and other crystals with few anions or none in our tests, it missed measured formation enthalpies by 0.05 eV per atom and volumes by 1.5% on average. Its competing phases and elements may have used any of our builds. Put on one zero, their energies agreed within 0.13 meV per atom in nine of ten, but about one magnetic run in fifty ended in another state."}, "notes": ["A learned potential took the relaxation's first steps, and DFT finished it. No distortion of lower symmetry was looked for, except any that an order of spins or orbitals brings, so the crystal may be unstable against one.", "The hull is built from a list of measured and predicted phases of these elements, in the same method. Most of those were relaxed by a learned potential and then loosely by DFT, which in a few left the potential's cell as it was.", "In our tests the cohesive energies of 22 transition metals missed by 0.4 eV per atom on average, and a compound carries its elements' errors in proportion.", "The states at the Fermi level are averaged over about 0.1 eV.", "A label such as Sc1 counts that element's sites, in the structure's order.", "The formation energy is relative to hcp Sc (ferromagnetic in r²SCAN, unlike the real metal; the moments lower that metal by about 40 meV per Sc atom), fcc Cu and α-Ga."], "values": {"formation_energy_eV_per_atom": -0.629, "energy_above_hull_meV_per_atom": 0, "cohesive_energy_eV_per_atom": 4.04, "band_gap_eV": 0.0, "states_at_fermi_level_per_eV_per_atom": 0.17, "unenhanced_sommerfeld_coefficient_mJ_per_K2_per_mol_of_atoms": 0.41, "density_g_per_cm3": 5.84, "volume_Å3_per_atom": 17.18, "magnetic_order": "none", "dimensions_of_bonding": 3, "is_polar": true, "nearest_neighbours_Å": {"Cu–Ga": 2.48, "Ga–Ga": 2.54, "Sc–Cu": 2.73, "Sc–Ga": 2.81}, "neighbours": {"Sc1": "3 Cu at 2.73 Å, 9 Ga (3 at 2.82, 3 at 2.98 and 3 at 3.24 Å) and 2 Sc at 3.14 and 3.55 Å", "Sc2": "9 Ga (3 at 2.81, 3 at 2.82 and 3 at 3.23 Å), 3 Cu at 3.09 Å and 2 Sc at 3.14 and 3.55 Å", "Cu": "4 Ga (3 at 2.48 and 1 at 2.66 Å) and 6 Sc (3 at 2.73 and 3 at 3.09 Å)", "Ga1": "3 Ga at 2.54 Å, 1 Cu at 2.66 Å and 6 Sc (3 at 2.82 and 3 at 3.23 Å)", "Ga2": "3 Cu at 2.48 Å, 6 Sc (3 at 2.82 and 3 at 2.98 Å) and 1 Ga at 2.83 Å", "Ga3": "4 Ga (3 at 2.54 and 1 at 2.83 Å) and 6 Sc (3 at 2.81 and 3 at 3.24 Å)"}, "lowest_mixture_of_other_formulas": [{"formula": "Sc3CuGa5", "space_group": "P-62m", "share_of_atoms": 0.75, "formation_energy_eV_per_atom": -0.627, "structure_is_by_analogy": true}, {"formula": "ScCuGa", "space_group": "Imm2", "share_of_atoms": 0.25, "formation_energy_eV_per_atom": -0.561, "structure_is_from": "Alexandria"}], "energy_above_that_mixture_meV_per_atom": -18}, "structure": {"cell": {"a": 4.217, "c": 6.692}, "sites": [["Sc", "1a", 0, 0, 0], ["Sc", "1a", 0, 0, 0.4688], ["Cu", "1b", "1/3", "2/3", 0.1847], ["Ga", "1b", "1/3", "2/3", 0.7866], ["Ga", "1c", "2/3", "1/3", 0.256], ["Ga", "1c", "2/3", "1/3", 0.6795]], "relaxed_in": "r²SCAN", "before_relaxation": {"source": "a guess, made by putting other elements into another crystal's structure, and relaxing or resizing it with learned potentials", "space_group": "P3m1", "cell": {"a": 4.227, "c": 6.667}, "sites": [["Sc", "1a", 0, 0, 0], ["Sc", "1a", 0, 0, 0.4746], ["Cu", "1b", "1/3", "2/3", 0.1895], ["Ga", "1b", "1/3", "2/3", 0.7906], ["Ga", "1c", "2/3", "1/3", 0.2585], ["Ga", "1c", "2/3", "1/3", 0.6838]]}}, "notes_on_the_results": {"notes": ["Learned potentials relaxed some other structures of this formula and put them higher, and DFT didn't calculate them, so one may still be lower. The nearest is in space group Pmm2, and is estimated to lie about 25 meV per atom higher.", "The relaxed crystal is itself among the listed phases, one built by analogy with a form of Lu₂CuGa₃.", "No lower state came from starting with parallel spins.", "Its electrons could fill whole bands, but these overlap the next by at least 0.70 eV."]}, "run_times": {"relaxation_and_ground_state": ["The learned potential PET-MAD, first guess at the structure, which DFT may not use (6 atoms): 18 s on 4 vCPUs (AMD EPYC).", "r²SCAN single point, 5 runs (6 atoms): from 7 s (144 k-points, spin-polarised) to 12 s (972 k-points) on 4 vCPUs (AMD EPYC), summing to 48 s.", "r²SCAN relaxation (6 atoms, 450 k-points, 5 steps): 13 s on 4 vCPUs (AMD EPYC).", "r²SCAN single point with band energies (6 atoms, 450 k-points, bands at 231 k-points): 17 s on 4 vCPUs (AMD EPYC).", "Together these used 6.4 vCPU-minutes."]}}